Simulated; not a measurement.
{"reaction": "TiCl(OMe)3 → TiCl(OMe)2 + OMe", "what": "Loss of OMe from chlorotrimethoxotitanium as a radical, in the gas", "ligands": {"OMe": "methoxo"}, "about": "Each species is calculated as one uncharged molecule in vacuum, in its lowest form found, whatever its form in a real solid, liquid or vapour. Molecules are chosen to fill series, and some have never been made.", "series": ["Loss of OMe from MCl(OMe)3 as a radical, in the gas", "Loss of X from TiClX3 as a radical, in the gas", "Loss of OMe from Ti(OMe)3Z as a radical, in the gas", "Loss of OMe from Ti(OMe)ₙCl₄₋ₙ as a radical, in the gas"], "method": {"program": "The DFT code, in Gaussian basis sets, with all electrons and scalar relativity (X2C).", "structures": "Shapes, conformers and spins were searched with the learned potential OrbMol-v2. The lowest few of each spin were then relaxed in PBE0-D3(BJ), which also gave the harmonic vibrations. That used x2c-TZVPPall on C and H, and the energies' basis on other atoms.", "energies": "Single points on those structures, each with a search for lower electronic states, in x2c-TZVPPall (quadruple zeta from K on) with added diffuse functions, and with no counterpoise correction. Open shells are unrestricted, and so is a singlet where that lowers it. Each species has the spin that is lowest in ωB97M-V, which is the main method. ωB97M(2) is a double hybrid. Its second-order term can fail badly for a partly filled d shell, above all in the first row.", "CCSD(T)": "On restricted Hartree–Fock orbitals, in x2c-TZVPPall, plus MP2's change on going to x2c-QZVPPall with added diffuse functions. Hf to Hg instead have cc-pwCVTZ-PP and cc-pwCVQZ-PP, with core potentials. The valence is correlated, with any shells just under it, and the rest is frozen. It isn't extrapolated to a complete basis.", "thermal_terms": "An ideal gas at 1 bar, of rigid rotors with PBE0-D3(BJ)'s unscaled harmonic vibrations. The entropy of modes under about 100 cm⁻¹ is damped by Grimme's formula. Only one conformer counts, so entropies and free energies of floppy molecules are rough. All the methods share these terms, and the spin–orbit shift.", "charges_and_bond_orders": "Intrinsic charges and spin populations come from the DFT code's own form of intrinsic atomic orbitals, and bond orders are Wiberg–Mayer indices in similar orbitals.", "spin_orbit_coupling": "Only degenerate radicals' first-order lowering is counted, from their PBE0 orbitals, or for a free atom from the DFT code's built-in PBE atom."}, "check_against_measurements": "This reaction counts as unchecked, as the check had too few cases like it. On 30 measured transition metals' bond enthalpies (nearly all to F, Cl or methyl, and none of them to Zr or Hf), ωB97M-V is off by a mean of 18 kJ/mol (4.8%), and passes the marks that were set beforehand.", "check_of_the_search": "Of 139 random reactions that were searched again, with 2.5 times the effort and other random starts, 0 of 263 species and 2 of 32 saddles came out over 4 kJ/mol lower. The largest fall in a barrier was 41 kJ/mol (13%). The reaction enthalpies moved by a mean of 0.1 kJ/mol (0.04%). That leaves out 1 whose repeat hadn't ended.", "doubts": ["Some of these results are doubtful; see the notes after them."], "products_less_reactants": {"enthalpy_at_298_K_kJ_per_mol": {"ωB97M-V": 369.7, "PBE0-D3(BJ)": 371.7, "r²SCAN-D4": 395.9, "ωB97M(2)": 394.4, "CCSD(T)": 400.7}, "agreement": "The 5 values agree on its sign. They span 31 kJ/mol, or 8% of ωB97M-V's.", "its_parts_kJ_per_mol": {"ωB97M-V electronic energy": 384.3, "spin–orbit shift": -0.8, "PBE0-D3(BJ) zero-point energy": -15.7, "heating to 298 K": 1.9}, "PBE0-D3(BJ)_entropy_at_298_K_J_per_mol_K": 177, "ωB97M-V_Gibbs_energy_at_1_bar_kJ_per_mol": {"298 K": 317, "500 K": 278, "700 K": 240}, "D3(BJ)_dispersion's_part_of_PBE0's_value_kJ_per_mol": 9.8}, "the_broken_bond_in_PBE0-D3(BJ)": {"ligand": "OMe", "distances_Å": {"Ti–O": 1.768}, "bond_order": 1.04, "relaxed_force_constant_N_per_m": 383, "ligand's_intrinsic_charge_e": -0.32, "ligand's_Bader_charge_e": -0.54, "electronic_energy_to_part_the_unrelaxed_fragments_kJ_per_mol": 441, "their_relaxation_afterwards_kJ_per_mol": {"the rest": -50, "the ligand": -5}}, "ceilings_on_the_rate": {"method": "A rough ceiling, as no path was searched: the equilibrium constant, times the rate at which the two products would rejoin if every collision of hard spheres 5 Å across did so, and at most kT/h. A barrier to rejoining, a change of spin or the need to line up makes the real rate lower, perhaps by powers of ten. It's the forward rate alone, in the high-pressure limit, so a small molecule at a reactor's pressure can be far slower, and a surface far faster. The rates aren't checked against measurements, and an error of 10 kJ/mol changes one 8-fold at 300 °C. The methods share their entropies, whose error can be tenfold too, and isn't in the spread.", "200 °C": {"log10_of_the_rate_per_s": {"ωB97M-V": -21.4, "PBE0-D3(BJ)": -21.7, "r²SCAN-D4": -24.3, "ωB97M(2)": -24.2, "CCSD(T)": -24.8}, "spread_across_methods_in_powers_of_ten": 3.4, "in_ωB97M-V": {"set_by": "the products' parting", "ΔH_kJ_per_mol": 369, "log10_of_the_prefactor_of_exp(−ΔH/RT)_per_s": 19.3}}, "300 °C": {"log10_of_the_rate_per_s": {"ωB97M-V": -14.3, "PBE0-D3(BJ)": -14.5, "r²SCAN-D4": -16.7, "ωB97M(2)": -16.5, "CCSD(T)": -17.1}, "spread_across_methods_in_powers_of_ten": 2.8, "in_ωB97M-V": {"set_by": "the products' parting", "ΔH_kJ_per_mol": 368, "log10_of_the_prefactor_of_exp(−ΔH/RT)_per_s": 19.2}}, "400 °C": {"log10_of_the_rate_per_s": {"ωB97M-V": -9.2, "PBE0-D3(BJ)": -9.4, "r²SCAN-D4": -11.3, "ωB97M(2)": -11.1, "CCSD(T)": -11.6}, "spread_across_methods_in_powers_of_ten": 2.4, "in_ωB97M-V": {"set_by": "the products' parting", "ΔH_kJ_per_mol": 367, "log10_of_the_prefactor_of_exp(−ΔH/RT)_per_s": 19.2}}}, "species": [{"species": "TiCl(OMe)3", "name": "chlorotrimethoxotitanium", "formula": "C3H9ClO3Ti", "spin": "singlet", "starts_relaxed": {"by the learned potential": 32, "by DFT, until clearly higher": 2}, "in_PBE0-D3(BJ)": {"bonds_to_the_centre": [{"ligand": "Cl", "count": 1, "distances_Å": {"Ti–Cl": 2.241}, "bond_order": 0.83, "relaxed_force_constant_N_per_m": 212, "ligand's_intrinsic_charge_e": -0.47}, {"ligand": "OMe", "count": 3, "distances_Å": {"Ti–O": 1.768}, "bond_order": 1.04, "relaxed_force_constant_N_per_m": 383, "ligand's_intrinsic_charge_e": -0.32}], "angles_degrees": {"Cl–Ti–O": [109], "O–Ti–O": [110]}, "centre's_charge_e": {"intrinsic": 1.43, "Bader": 2.27}, "dipole_moment_D": 3.94, "highest_filled_level_eV": -8.1, "orbital_gap_eV": 6.88, "zero_point_energy_kJ_per_mol": 332.5, "entropy_at_298_K_J_per_mol_K": 481, "strongest_harmonic_infrared_bands_[cm⁻¹,km/mol]": [[655, 310], [1171, 288], [1192, 966], [1228, 173], [3019, 238]], "atoms_Å": "Ti 0.000 0.000 0.000; Cl 1.490 1.456 -0.824; C -2.672 0.157 -1.463; O -1.355 -0.147 -1.126; H -2.688 0.901 -2.264; H -3.216 0.557 -0.602; H -3.183 -0.744 -1.815; C 0.978 -2.885 -0.217; O 0.776 -1.574 0.211; H 1.961 -2.974 -0.687; H 0.213 -3.184 -0.940; H 0.938 -3.564 0.639; C -0.573 0.488 2.953; O -0.586 0.584 1.563; H -0.015 1.328 3.377; H -0.105 -0.445 3.277; H -1.597 0.521 3.336"}}, {"species": "TiCl(OMe)2", "name": "chlorodimethoxotitanium", "formula": "C2H6ClO2Ti", "spin": "doublet", "⟨S²⟩_in_ωB97M-V": 0.752, "starts_relaxed": {"by the learned potential": 32, "by DFT, until clearly higher": 1}, "in_PBE0-D3(BJ)": {"bonds_to_the_centre": [{"ligand": "Cl", "count": 1, "distances_Å": {"Ti–Cl": 2.245}, "bond_order": 0.81, "relaxed_force_constant_N_per_m": 207, "ligand's_intrinsic_charge_e": -0.52}, {"ligand": "OMe", "count": 2, "distances_Å": {"Ti–O": 1.771}, "bond_order": 1.03, "relaxed_force_constant_N_per_m": 433, "ligand's_intrinsic_charge_e": -0.36}], "angles_degrees": {"Cl–Ti–O": [120], "O–Ti–O": [120]}, "centre's_charge_e": {"intrinsic": 1.23, "Bader": 1.89}, "centre's_intrinsic_spin_population": 1.07, "dipole_moment_D": 3.75, "highest_filled_level_eV": -6.03, "orbital_gap_eV": 4.59, "zero_point_energy_kJ_per_mol": 221.4, "entropy_at_298_K_J_per_mol_K": 425, "strongest_harmonic_infrared_bands_[cm⁻¹,km/mol]": [[632, 134], [1218, 750], [1245, 272], [3019, 172], [3093, 108]], "atoms_Å": "Ti 0.000 0.000 0.000; Cl -1.330 -1.692 0.640; C 1.256 0.173 -2.891; O 0.673 0.032 -1.638; H 2.070 -0.548 -3.011; H 0.516 -0.007 -3.675; H 1.662 1.181 -3.016; C 0.733 2.394 1.924; O 0.377 1.312 1.128; H 1.561 2.120 2.584; H -0.114 2.705 2.540; H 1.046 3.239 1.305"}}, {"species": "OMe", "name": "methoxyl radical", "formula": "CH3O", "smiles": "C[O]", "spin": "doublet", "⟨S²⟩_in_ωB97M-V": 0.754}], "notes_on_the_results": {"doubts": ["ωB97M-V's reaction energy is 31 kJ/mol below CCSD(T)'s 415 (both electronic), so the main value is unsure."]}, "run_times": ["search over shapes, conformers and spins, with the learned potential OrbMol-v2, 3 runs (5 to 17 atoms): 16 to 133 s each on 4 vCPUs (AMD EPYC).", "PBE0-D3(BJ) relaxations and vibrations, in the DFT code (17 atoms): 363 s on 8 vCPUs (AMD EPYC).", "single points in four functionals, with PBE0's charges and bond orders, in the DFT code (17 atoms): 114 s on 8 vCPUs (AMD EPYC).", "PBE0-D3(BJ) relaxations and vibrations, in the DFT code, 2 runs (5 to 12 atoms): 26 to 353 s each on 4 vCPUs (AMD EPYC).", "single points in four functionals, with PBE0's charges and bond orders, in the DFT code, 2 runs (5 to 12 atoms): 17 to 304 s each on 4 vCPUs (AMD EPYC).", "CCSD(T) in a triple-zeta basis, and MP2 in a quadruple-zeta one, in the DFT code, 2 runs (12 to 17 atoms): 612 to 894 s each on 16 vCPUs (AMD EPYC).", "CCSD(T) in a triple-zeta basis, and MP2 in a quadruple-zeta one, in the DFT code (5 atoms): 16 s on 4 vCPUs (AMD EPYC).", "PBE0-D3(BJ) single points of the two unrelaxed fragments, in the DFT code (12 atoms): 28 s on 4 vCPUs (AMD EPYC)."]}